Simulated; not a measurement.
{"formula": "LaSc3", "space_group": "Imm2", "property": "orbital make-up of the electronic states", "method": {"name": "r²SCAN, with Löwdin's projections of the states", "program": "our DFT code", "known_error": "In our tests on 61 crystals, our DFT code and VASP agreed within 0.05 eV on a centre and 1 point on a share nine times in ten, but another choice of orbitals often changes a share by 10 to 60% of itself, and typically moves a centre by 0.1 eV, or by 0.3 for an early metal's d and 0.7 for a metal's p."}, "notes": ["Our DFT code projects the states on free atoms' orbitals, made orthogonal by Löwdin's method, and our own script averages over energy, so counts and shares are approximate.", "A shell's centre is the mean energy of the middle 80% of its filled states, over all its element's atoms, and its marks are the means around their 10% and 90% points. Its count includes its share of the bonds, so a formally empty shell has one too.", "Energies are from the Fermi level, and states are counted down to −12 eV, or −17 for La 5d and Sc 3d. A shell may have gaps between its marks, so its centre is a mean and needn't be a level. Weight in a distant band can pull a mark far out, and the centre too.", "Densities of states are of both spins, and are converged to about 5%, except beside narrow peaks and in dips. Those at the Fermi level are averaged over about 0.1 eV, so beside a steep edge they take in its tail.", "The rest of the states lies in shells that aren't named, such as most elements' outer s, or in no orbital, as between the atoms. Most metals' empty p shells aren't projected on, so their neighbours' counts and shares take in part of that weight.", "The d shells of La and Sc are wide enough to take in part of the neighbours' states, so their weight in the filled states and at the Fermi level can be too high.", "The f shell of La is empty in the free atom, so its count is mixed in from other states, and its weight in the filled states and at the Fermi level depends much on the projection."], "caution": "The crystal's structure or ground state is in some doubt; see the notes after the results.", "values": {"filled_shells": {"La 5d": {"electrons_per_atom": 2.9, "centre_eV": -1.16, "lower_mark_eV": -2.4, "upper_mark_eV": -0.3}, "La 4f": {"electrons_per_atom": 0.1, "centre_eV": -0.52, "lower_mark_eV": -1.4, "upper_mark_eV": -0.1}, "Sc 3d": {"electrons_per_atom": 1.7, "centre_eV": -0.79, "lower_mark_eV": -1.9, "upper_mark_eV": -0.1}}, "states_at_the_fermi_level_per_eV_per_atom": 1.45, "mean_states_per_eV_per_atom_in_ranges_from_the_fermi_level": {"−1.5 to 0 eV": 1.3, "−0.3 to 0 eV": 1.33, "0 to 0.3 eV": 1.51, "0 to 1.5 eV": 1.7}, "shares_at_the_fermi_level_percent": {"Sc 3d": 68, "La 5d": 15, "La 4f": 3, "the rest": 14}, "states_at_the_fermi_level_per_eV_per_atom_of_its_element": {"La 5d": 0.88, "La 4f": 0.18, "Sc 3d": 1.31}}, "structure": {"cell": {"a": 3.51, "b": 10.771, "c": 5.854}, "sites": [["La", "2a", 0, 0, 0], ["Sc", "2b", 0, 0.5, 0.017], ["Sc", "4d", 0, 0.2398, 0.3655]], "relaxed_in": "r²SCAN", "starting_structure": "a calculated one from the Alexandria database"}, "ground_state": {"method": "r²SCAN", "program": "our DFT code", "energy_above_hull_meV_per_atom": 98, "magnetic_order": "ferromagnetic", "kind_of_order_is_decided_in_this_method": false}, "notes_on_the_results": {"notes": ["Within 1.5 eV of the Fermi level the density of states, per eV and atom and averaged over about 0.1 eV, is highest (2.41) at +1.20 eV. Within 1.5 eV of the Fermi level it is lowest (0.78) at the lower end of that range.", "The remaining notes are on the crystal's structure and ground state.", "The magnetic order is undecided, since the lowest states are too close to rank with confidence. DFT often gives a metal weak moments that the real one lacks, so this one's may not be real."]}, "run_times": {"this_property": ["Our DFT code, r²SCAN single point with density of states (4 atoms, 11×11×11 k-mesh, 20×20×20 k-mesh for the density of states, spin-polarised): 51 s on 16 vCPUs (AMD EPYC)."]}}